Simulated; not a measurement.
{"material": "amorphous SiO₂/largely crystalline HfO₂ with an oxide layer of 75% Ti and 25% Yb", "family": "dipole layers between amorphous silica and largely crystalline hafnia", "design": {"dopant": "Ti", "codopant": "Yb", "share": 25}, "added_cations_1e14_per_cm2": {"Ti": 5.44, "Yb": 1.81}, "method": "Learned potentials made this structure. NEP89 quenched the two films, and PET-MAD relaxed them, and then, with every mass set to 25 u, melted the middle of the stack at 5000 K, held it at 3200 K for 4.5 ps, cooled it to 1400 K in 9 ps and then to 100 K, and relaxed it. r²SCAN in VASP at 420 eV (PAW, Γ point, dipole correction) then relaxed it for up to 12 steps, towards 0.12 eV/Å. Atoms tagged 0 stayed where the potentials put them, and those tagged 2 moved as one body. A threshold shift is the vacuum step of a blank, which is the same stack with a layer of HfO₂, less this stack's. The learned potential is poor for open 4f shells, so it melted Lu in place of Yb, and only the DFT relaxation tells the two apart. There Yb is trivalent, with its 4f electrons held in the core, so their levels are left out of the gap. Our DFT code has no PAW file of Eu, Gd or Yb with 4f in the core, so VASP calculated these cells. The undoped ones are our DFT code's.", "check_against_measurements": "This method missed its check: for six elements, differences between mean shifts were 0.32 V off, where 0.25 was allowed and predicting no change gives 0.44. That supports a large change's direction, and not its size. The other quantities are unchecked. Measured with Ti alone, in other stacks: about +0.25 V for 1 nm of its oxide (Maeng et al., Applied Physics Letters 96, 082905, 2010). No measured shift was compared for Yb.", "limits": "There is no silicon channel, gate metal or fixed charge, and the layer was put at the interface by hand. The potentials have no explicit long-range electrostatics. PET-MAD's energies favour large dipoles more than r²SCAN's do, so it probably exaggerates differences between layers. The slab's free faces can set its gap. The melt's height is fixed by an assumed volume for each oxide, which the added thickness mostly repeats.", "note": "This is one small glass. Its step scatters from glass to glass by 0.6 to 1.2 V, depending on the layer, so only the mean of many is a prediction. A state's shares are of its weight inside VASP's PAW spheres, and another division would give other shares.", "zero_of_the_shifts": "The blank only adds HfO₂ to HfO₂, which should shift nothing, yet its vacuum step lies 0.26 ± 0.05 V from that of the stack with no layer, for an unknown cause. So the zero of these shifts is unsure by about that much, and those from the blank were mostly more negative than the measured ones. This layer's mean shift is negative from the blank and positive from the stack with no layer, so the calculation doesn't show which way it moves a threshold.", "threshold_shift_of_all_cells_V": {"mean": -0.087, "standard_error": 0.07, "cells": 126, "mean_from_the_stack_with_no_layer": 0.182}, "r2SCAN": {"vacuum_step_hafnia_less_silica_eV": -2.335, "slab_gap_eV": 2.527, "highest_filled_state_shares": {"O": 0.94, "Si": 0.0, "Hf": 0.0, "Ti": 0.05, "Yb": 0.01}, "lowest_empty_state_shares": {"O": 0.09, "Si": 0.0, "Hf": 0.04, "Ti": 0.87, "Yb": 0.01}, "threshold_shift_V": 1.539, "largest_force_left_eV_per_angstrom": 0.1, "dopants": {"Ti": {"effective_coordination_number": 4.63, "oxygen_bond_angstrom": 1.888, "share_of_its_oxygens_on_Si": 0.38, "share_of_its_oxygens_on_Hf": 0.58}, "Yb": {"effective_coordination_number": 5.06, "oxygen_bond_angstrom": 2.137, "share_of_its_oxygens_on_Si": 0.27, "share_of_its_oxygens_on_Hf": 0.55}}, "Si_O_Si_bridges": 40, "oxygens_on_one_Si": 16, "O_O_bonds": 0}, "structure_from_the_learned_potentials": {"cell_angstrom": [10.5, 10.5, 29.0], "elements": "O Si O O Si O O O Si O O O Si Si O O Si O O Si Si Si O O O O O O O Si Si O O Si O Si Si O Si O O O O O O O Si O O Si O Si O Si O Si O O O Si O O O Si O O Si Si O O O O O O Hf O O Hf O Hf O Hf O O Hf O O O O O O Hf O O Hf Hf O O Hf O Hf O O O O O O Hf Hf Hf O Hf O Hf Hf O Hf O O O O Hf O O O Hf Hf O O Hf O O O Hf O O Hf O O O Hf O O O O O O Ti Ti O O O O Ti Yb O O Ti O Ti O Ti O O O O Yb", "tags": "11101001111001111000000001101101110011010000100011111010011010010000101122212222121121212211212111112211211111222112112211221221122212111222122111111111111111111111111", "positions_angstrom": [[7.336, 4.484, 16.153], [9.757, 7.235, 13.432], [5.949, 6.116, 9.171], [5.727, 4.44, 7.375], [3.435, 8.022, 15.106], [9.86, 3.636, 5.976], [4.069, 10.345, 7.714], [4.064, 7.299, 16.506], [10.204, 2.322, 15.145], [6.84, 3.728, 9.645], [5.647, 6.361, 11.886], [3.89, 1.062, 5.372], [5.192, 7.603, 6.16], [6.715, 8.373, 13.872], [0.803, 5.039, 10.329], [3.122, 5.976, 9.355], [1.496, 6.2, 9.427], [2.062, 2.992, 5.724], [9.553, 6.292, 6.134], [6.739, 4.906, 8.533], [4.602, 10.347, 6.169], [10.162, 10.208, 6.601], [0.714, 2.523, 7.912], [4.682, 3.587, 5.287], [3.867, 2.398, 7.63], [6.938, 9.428, 15.142], [2.471, 1.443, 12.28], [0.279, 1.008, 5.804], [8.719, 2.016, 9.026], [8.469, 8.614, 9.453], [3.622, 2.554, 6.01], [1.11, 7.542, 10.222], [6.104, 8.837, 12.44], [5.97, 7.779, 11.167], [6.201, 0.14, 6.336], [4.479, 6.776, 9.003], [0.483, 8.715, 11.128], [0.616, 1.549, 10.32], [4.22, 1.172, 8.656], [3.186, 1.067, 9.84], [7.399, 4.626, 5.399], [4.439, 8.884, 5.462], [8.222, 4.952, 7.846], [5.248, 6.187, 5.365], [5.815, 1.39, 9.127], [1.017, 6.368, 7.841], [5.783, 4.693, 5.783], [9.318, 7.638, 8.469], [9.951, 3.951, 15.248], [0.177, 4.692, 11.823], [1.629, 9.817, 11.096], [1.992, 0.868, 10.912], [9.276, 1.785, 13.915], [8.778, 4.847, 6.3], [7.419, 7.871, 10.427], [7.301, 9.563, 6.839], [8.658, 9.953, 6.06], [1.216, 4.126, 12.87], [10.253, 9.808, 15.521], [10.303, 7.266, 7.225], [7.444, 1.613, 11.219], [10.142, 0.188, 8.156], [4.367, 7.405, 7.53], [7.193, 2.134, 9.689], [7.586, 9.566, 8.442], [0.325, 8.695, 6.571], [10.347, 1.604, 8.923], [0.586, 2.57, 6.296], [9.493, 3.599, 11.533], [6.732, 8.081, 6.437], [9.573, 9.244, 10.481], [4.735, 8.001, 10.11], [8.763, 9.498, 21.698], [5.264, 6.776, 21.897], [1.764, 8.25, 23.283], [7.02, 8.083, 19.514], [3.506, 1.854, 23.707], [0.01, 0.413, 22.177], [5.257, 4.246, 21.701], [0.01, 5.662, 22.184], [0.119, 2.991, 19.883], [5.266, 8.249, 23.288], [3.503, 5.51, 20.03], [1.271, 10.42, 17.88], [7.012, 0.412, 22.184], [0.144, 5.529, 20.044], [7.01, 1.851, 23.712], [9.862, 1.747, 16.617], [0.014, 9.545, 23.65], [1.762, 6.775, 21.895], [0.099, 8.059, 20.001], [10.481, 1.565, 18.492], [1.76, 1.526, 21.891], [5.342, 10.358, 17.894], [8.758, 2.998, 23.288], [1.717, 9.26, 19.537], [3.408, 0.142, 19.926], [4.994, 4.743, 15.075], [8.781, 9.063, 19.535], [6.943, 5.07, 20.027], [1.758, 2.997, 23.284], [7.017, 9.545, 23.66], [3.536, 2.966, 19.9], [8.313, 8.01, 13.642], [3.513, 7.106, 23.707], [4.037, 4.279, 12.728], [8.475, 2.352, 18.764], [5.17, 4.251, 19.589], [8.729, 8.746, 16.14], [5.446, 9.214, 19.62], [0.01, 1.851, 23.708], [3.512, 5.662, 22.182], [8.763, 6.776, 21.896], [5.08, 0.263, 15.631], [3.625, 1.479, 18.432], [8.76, 1.528, 21.895], [1.818, 4.013, 19.596], [6.701, 1.54, 16.141], [3.516, 9.548, 23.659], [0.015, 7.103, 23.711], [1.76, 7.791, 18.11], [6.225, 3.151, 14.925], [5.269, 9.496, 21.702], [5.262, 1.524, 21.898], [4.974, 5.53, 18.0], [8.765, 8.249, 23.285], [7.011, 5.661, 22.185], [1.841, 2.458, 18.152], [5.467, 2.538, 18.431], [3.511, 0.412, 22.181], [7.001, 4.294, 23.662], [1.768, 9.497, 21.698], [7.73, 6.938, 16.39], [5.258, 3.0, 23.287], [6.989, 0.185, 20.01], [10.41, 0.107, 19.978], [7.064, 1.191, 18.107], [8.752, 4.248, 21.704], [7.015, 7.102, 23.713], [1.758, 4.246, 21.701], [5.93, 6.099, 16.258], [0.003, 4.294, 23.658], [3.507, 4.297, 23.659], [8.341, 10.09, 17.751], [2.114, 8.872, 15.498], [4.732, 1.857, 14.474], [9.956, 6.841, 15.035], [4.621, 5.772, 13.297], [8.427, 2.532, 12.449], [1.889, 5.424, 18.083], [1.246, 1.726, 14.972], [3.257, 6.872, 13.988], [9.799, 5.941, 12.477], [9.057, 5.362, 15.999], [2.705, 2.875, 13.602], [5.978, 7.014, 14.412], [0.236, 8.297, 12.693], [3.339, 6.618, 18.31], [4.444, 9.196, 14.63], [1.378, 10.458, 15.958], [9.642, 5.313, 17.699], [0.285, 6.717, 18.56], [3.737, 8.101, 19.439], [3.346, 0.742, 16.517], [9.525, 7.945, 17.876], [7.183, 3.515, 13.308], [8.859, 4.273, 19.54]]}, "structure_after_r2SCAN": {"cell_angstrom": [10.5, 10.5, 29.0], "elements": "O Si O O Si O O O Si O O O Si Si O O Si O O Si Si Si O O O O O O O Si Si O O Si O Si Si O Si O O O O O O O Si O O Si O Si O Si O Si O O O Si O O O Si O O Si Si O O O O O O Hf O O Hf O Hf O Hf O O Hf O O O O O O Hf O O Hf Hf O O Hf O Hf O O O O O O Hf Hf Hf O Hf O Hf Hf O Hf O O O O Hf O O O Hf Hf O O Hf O O O Hf O O Hf O O O Hf O O O O O O Ti Ti O O O O Ti Yb O O Ti O Ti O Ti O O O O Yb", "tags": "11101001111001111000000001101101110011010000100011111010011010010000101122212222121121212211212111112211211111222112112211221221122212111222122111111111111111111111111", "positions_angstrom": [[7.201, 4.787, 16.042], [9.663, 7.412, 13.361], [5.948, 6.114, 9.184], [5.727, 4.44, 7.375], [3.36, 8.348, 14.959], [9.86, 3.636, 5.976], [4.069, 10.345, 7.714], [3.971, 7.597, 16.359], [10.103, 2.571, 15.034], [6.834, 3.722, 9.638], [5.697, 6.508, 11.885], [3.89, 1.062, 5.372], [5.192, 7.603, 6.16], [6.643, 8.662, 13.767], [0.75, 5.173, 10.347], [3.117, 6.0, 9.38], [1.501, 6.272, 9.422], [2.062, 2.992, 5.724], [9.553, 6.292, 6.134], [6.739, 4.906, 8.533], [4.602, 10.347, 6.169], [10.162, 10.208, 6.601], [0.714, 2.523, 7.912], [4.682, 3.587, 5.287], [3.867, 2.398, 7.63], [6.86, 9.755, 15.009], [2.46, 1.618, 12.265], [0.279, 1.008, 5.804], [8.715, 2.003, 9.026], [8.497, 8.642, 9.437], [3.622, 2.554, 6.01], [1.174, 7.656, 10.183], [6.067, 9.049, 12.305], [5.98, 7.898, 11.106], [6.201, 0.14, 6.336], [4.479, 6.776, 9.003], [0.52, 8.806, 11.098], [0.609, 1.58, 10.323], [4.22, 1.172, 8.656], [3.196, 1.098, 9.85], [7.399, 4.626, 5.399], [4.439, 8.884, 5.462], [8.222, 4.952, 7.846], [5.248, 6.187, 5.365], [5.815, 1.382, 9.107], [1.017, 6.368, 7.841], [5.783, 4.693, 5.783], [9.318, 7.638, 8.469], [9.795, 4.176, 15.196], [0.042, 4.851, 11.794], [1.662, 9.908, 11.167], [2.003, 0.955, 10.922], [9.159, 1.988, 13.851], [8.778, 4.847, 6.3], [7.451, 7.915, 10.424], [7.301, 9.563, 6.839], [8.658, 9.953, 6.06], [1.035, 4.287, 12.891], [10.164, 10.05, 15.419], [10.303, 7.266, 7.225], [7.397, 1.64, 11.212], [10.142, 0.188, 8.156], [4.367, 7.405, 7.53], [7.183, 2.128, 9.659], [7.586, 9.566, 8.442], [0.325, 8.695, 6.571], [10.347, 1.604, 8.923], [0.586, 2.57, 6.296], [9.386, 3.754, 11.431], [6.732, 8.081, 6.437], [9.607, 9.3, 10.44], [4.736, 8.05, 10.058], [8.689, 9.854, 21.535], [5.189, 7.131, 21.734], [1.69, 8.606, 23.12], [6.948, 8.464, 19.395], [3.431, 2.21, 23.543], [-0.064, 0.769, 22.013], [5.182, 4.602, 21.537], [-0.064, 6.018, 22.02], [0.053, 3.345, 19.745], [5.192, 8.605, 23.124], [3.426, 5.865, 19.885], [1.223, 10.744, 17.78], [6.937, 0.767, 22.021], [0.071, 5.876, 19.91], [6.935, 2.207, 23.549], [9.838, 1.944, 16.506], [-0.061, 9.901, 23.487], [1.687, 7.131, 21.732], [0.03, 8.421, 19.859], [10.438, 1.901, 18.383], [1.686, 1.882, 21.728], [5.275, 10.713, 17.752], [8.683, 3.354, 23.124], [1.669, 9.586, 19.396], [3.351, 0.501, 19.789], [4.89, 5.032, 14.928], [8.712, 9.405, 19.388], [6.866, 5.409, 19.88], [1.684, 3.353, 23.121], [6.942, 9.901, 23.497], [3.464, 3.332, 19.74], [8.254, 8.256, 13.613], [3.439, 7.461, 23.543], [3.829, 4.587, 12.56], [8.434, 2.684, 18.58], [5.098, 4.6, 19.437], [8.612, 9.041, 16.017], [5.377, 9.588, 19.476], [-0.064, 2.206, 23.545], [3.437, 6.018, 22.018], [8.688, 7.132, 21.733], [5.005, 0.589, 15.512], [3.569, 1.837, 18.296], [8.686, 1.884, 21.731], [1.742, 4.364, 19.441], [6.624, 1.868, 16.013], [3.441, 9.903, 23.495], [-0.06, 7.459, 23.548], [1.686, 8.133, 17.982], [6.147, 3.457, 14.798], [5.194, 9.852, 21.538], [5.187, 1.88, 21.735], [4.887, 5.847, 17.858], [8.69, 8.605, 23.121], [6.936, 6.017, 22.022], [1.775, 2.798, 18.028], [5.421, 2.876, 18.319], [3.436, 0.768, 22.018], [6.927, 4.649, 23.498], [1.693, 9.852, 21.534], [7.615, 7.244, 16.293], [5.183, 3.355, 23.123], [6.902, 0.559, 19.867], [10.331, 0.458, 19.844], [7.006, 1.526, 17.962], [8.678, 4.604, 21.54], [6.941, 7.457, 23.549], [1.684, 4.602, 21.538], [5.829, 6.395, 16.117], [-0.071, 4.649, 23.494], [3.432, 4.652, 23.495], [8.224, 10.394, 17.609], [2.057, 9.203, 15.396], [4.677, 2.171, 14.346], [9.873, 7.039, 14.962], [4.502, 6.031, 13.194], [8.311, 2.701, 12.367], [1.81, 5.757, 17.928], [1.15, 2.002, 14.842], [3.166, 7.206, 13.839], [9.637, 6.102, 12.423], [8.935, 5.637, 15.904], [2.649, 3.117, 13.524], [5.865, 7.343, 14.338], [0.22, 8.396, 12.655], [3.266, 6.963, 18.157], [4.377, 9.53, 14.516], [1.266, 10.767, 15.845], [9.56, 5.632, 17.596], [0.202, 7.06, 18.422], [3.684, 8.476, 19.27], [3.29, 1.117, 16.4], [9.428, 8.276, 17.748], [7.081, 3.764, 13.177], [8.782, 4.593, 19.391]]}, "run_times": ["melt and quench of 2 cells with the learned potential PET-MAD, 64 runs (167 atoms): 2,597 to 5,814 s each on 4 vCPUs (AMD EPYC, Intel Xeon).", "r²SCAN relaxation in VASP, 128 runs (167 atoms): 1,083 to 16,173 s each on 16 vCPUs (AMD EPYC, Intel Xeon).", "HSE06 single point in VASP, 4 runs (167 atoms): 1,856 to 2,210 s each on 16 vCPUs (AMD EPYC, Intel Xeon)."]}